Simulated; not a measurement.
{"material": "amorphous Si₂₇Te₇₃", "family": "selector and phase-change alloys", "design": {"base": "Te", "second": "Si", "second_percent": 27, "third": null, "third_percent": 0, "fourth": null, "fourth_percent": 0}, "nominal_atomic_percent": {"Si": 27.0, "Te": 73.0}, "method": "One cell of this glass, which learned potentials quenched from the melt and DFT then relaxed. One cell's values scatter about the glass's. The melts were cooled under a load, which was chosen to bring six trial glasses near their measured densities. So fast a quench leaves more disorder than a real glass has, and the composition may really crystallise or unmix. VASP then calculated the cells in r²SCAN+rVV10 at one k-point, without spin. A cell counts as relaxed if no force is over 0.15 eV/Å. A learned potential proposes how the ions follow a strain or a field, and directions in which it slides are pinned. That can leave one cell's modulus a fifth too high. The moduli are Voigt's averages, an upper bound. Neighbours are counted within 0.4 Å of the sum of their covalent radii but not across four-membered rings, and their means are over the atoms. The mean bond length averages each kind of bond's median. The formation energy is from the elements' crystals and molecules, whose runs had their own cutoff and k-meshes, with no correction. The electrons' responses are plain r²SCAN's. The spectrum is of independent electrons on a finer mesh, with the empty bands raised by HSE06's shift. Tauc's line is fitted where α is 100,000 to 400,000 per cm. The index is at 1550 nm, from that spectrum alone. The index leaves out the defects' absorption, below the Tauc gap or under 0.25 eV in r²SCAN. A nearly gapless cell's index can be a fifth from the others'.", "check_against_measurements": {"summary": "Against measurements on chalcogenide films and glasses, this method's mean error, and its root-mean-square error in a change, were: density 3% low and 4% (32 cases, and 1 with no value); Young's modulus 14% low and 20% (32 cases); index 7% high and 11% (18 cases); dielectric constant κ 4% high and 24% (8 cases, and 2 with no value); Tauc gap 22% low and 29% (27 cases). Over amorphous materials of all sorts, they were 1% high and 2% for 50 bond lengths, and 1% high and 13% for 53 coordination numbers. Between like materials the Tauc gap did no better than predicting no change. There were too few cases to judge dielectric constant κ. No formation energy or thermal conductivity was compared.", "properties": {"density": {"bar": "met", "least_change_taken_as_resolved": "10%"}, "Young's modulus": {"bar": "missed, with an error in a change of 20%, against a bar of 13% and 44% for predicting no change", "least_change_taken_as_resolved": "22%"}, "refractive index": {"bar": "missed, with an error in a change of 11%, against a bar of 3.5% and 22% for predicting no change", "least_change_taken_as_resolved": "13%"}, "mean bond length": {"bar": "missed, with an error in a change of 2.7% among films, against a bar of 2% and 22% for predicting no change", "least_change_taken_as_resolved": "4%"}, "mean coordination number": {"bar": "missed, with an error in a change of 13% (15% among films), against a bar of 10% and 69% for predicting no change", "least_change_taken_as_resolved": "17%"}}, "failed": {"Tauc gap, between like materials": "an error in a change of 29%, against a bar of 9% and 24% for predicting no change"}}, "atoms_in_the_cell": {"Si": 27, "Te": 73}, "density_g_per_cm3": 4.499, "youngs_modulus_gpa": 12.997, "mean_coordination": 2.54, "mean_bond_length_angstrom": 2.572, "formation_energy_ev_per_atom": 0.027, "bulk_modulus_gpa": 11.582, "shear_modulus_gpa": 4.949, "failures": [], "structure_from_the_learned_potential": {"cubic_cell_side_angstrom": 15.332, "positions_angstrom": {"Si": [[13.961, 14.163, 7.382], [14.244, 8.351, 4.288], [8.748, 3.813, 4.968], [12.367, 5.7, 11.677], [10.703, 12.513, 15.018], [8.147, 3.174, 8.504], [0.147, 2.939, 3.39], [1.813, 13.977, 6.519], [3.5, 9.713, 9.036], [8.537, 12.573, 0.636], [6.571, 13.377, 3.735], [1.155, 14.256, 13.875], [1.948, 11.298, 14.538], [11.551, 0.627, 14.968], [1.922, 5.973, 5.19], [2.518, 1.913, 0.561], [1.671, 8.402, 12.508], [9.323, 5.028, 9.294], [11.046, 12.084, 8.703], [7.452, 5.36, 6.151], [11.992, 9.912, 2.197], [7.179, 3.626, 11.969], [11.984, 9.166, 9.622], [8.209, 10.621, 1.89], [5.701, 3.361, 14.828], [4.965, 5.654, 3.162], [6.19, 11.31, 9.003]], "Te": [[12.306, 13.942, 0.968], [0.052, 9.803, 13.852], [13.298, 7.702, 8.111], [7.753, 1.67, 10.467], [3.231, 6.498, 7.231], [6.622, 12.53, 14.352], [4.714, 3.853, 12.552], [15.13, 14.884, 5.277], [6.03, 10.988, 3.091], [2.73, 12.736, 12.618], [5.946, 4.12, 7.757], [14.304, 14.187, 12.605], [14.79, 6.181, 5.397], [0.631, 9.932, 3.285], [13.002, 9.653, 6.046], [8.04, 5.89, 11.266], [12.181, 4.793, 14.026], [12.924, 7.598, 2.276], [3.202, 0.59, 9.893], [9.367, 0.128, 13.745], [7.027, 11.007, 6.677], [12.082, 0.872, 3.539], [11.805, 13.148, 6.531], [12.954, 11.458, 10.242], [3.723, 9.799, 0.207], [7.638, 13.61, 6.015], [5.833, 8.876, 9.651], [11.663, 10.209, 15.06], [9.574, 2.108, 6.686], [2.817, 7.098, 3.131], [3.02, 12.535, 4.795], [3.073, 9.207, 6.6], [7.461, 2.747, 3.091], [1.152, 13.076, 0.803], [1.015, 5.969, 13.001], [1.501, 2.805, 10.11], [3.84, 12.197, 9.1], [10.641, 13.24, 12.643], [11.181, 2.42, 1.385], [7.734, 10.245, 13.32], [9.951, 10.24, 3.672], [7.672, 8.678, 0.351], [6.562, 7.073, 4.534], [9.293, 6.636, 7.358], [8.985, 5.368, 1.578], [1.141, 0.796, 2.416], [9.85, 9.905, 8.467], [10.355, 6.79, 15.017], [10.56, 5.244, 3.909], [1.747, 1.363, 13.594], [1.936, 3.461, 5.174], [1.361, 8.838, 10.027], [8.215, 14.526, 2.178], [3.593, 0.367, 7.203], [11.39, 8.021, 11.802], [4.129, 8.85, 12.998], [0.52, 12.695, 8.277], [9.406, 13.919, 9.202], [14.921, 4.332, 1.415], [4.976, 1.234, 0.639], [4.822, 3.289, 4.014], [5.411, 5.66, 0.614], [15.147, 2.404, 8.036], [2.312, 4.424, 0.8], [13.318, 1.328, 13.303], [13.658, 11.507, 3.342], [14.75, 5.659, 10.799], [7.481, 12.663, 10.737], [13.387, 2.901, 4.845], [8.16, 3.178, 14.287], [4.378, 14.653, 3.6], [13.136, 0.69, 8.872], [11.629, 4.158, 9.815]]}}, "structure_relaxed_by_dft": {"cubic_cell_side_angstrom": 15.492, "positions_angstrom": {"Si": [[14.088, 14.252, 7.451], [14.401, 8.606, 4.68], [8.848, 3.813, 4.881], [12.486, 5.678, 11.605], [10.707, 12.561, 15.246], [8.303, 3.27, 8.517], [0.207, 2.985, 3.384], [1.761, 14.044, 6.434], [3.503, 9.755, 9.079], [8.546, 12.669, 0.711], [6.653, 13.452, 3.875], [1.124, 14.423, 13.933], [1.848, 11.452, 14.644], [11.563, 0.589, 15.144], [2.008, 6.057, 5.224], [2.558, 1.95, 0.543], [1.6, 8.519, 12.553], [9.436, 5.167, 9.235], [11.139, 12.19, 9.008], [7.59, 5.376, 6.081], [12.089, 10.025, 2.352], [7.44, 3.752, 12.086], [12.186, 9.245, 9.968], [8.225, 10.694, 1.926], [5.797, 3.457, 14.957], [5.025, 5.681, 3.118], [6.229, 11.394, 9.115]], "Te": [[12.393, 14.041, 0.913], [15.452, 9.945, 13.851], [13.457, 7.831, 8.357], [8.085, 1.826, 10.563], [3.47, 6.552, 7.188], [6.585, 12.754, 14.648], [4.963, 3.963, 12.614], [15.182, 14.952, 5.279], [6.106, 11.066, 3.252], [2.68, 12.848, 12.704], [6.09, 4.142, 7.715], [14.419, 14.378, 12.708], [15.052, 6.347, 5.596], [0.523, 10.335, 3.748], [12.989, 9.794, 6.383], [8.293, 5.996, 11.322], [11.787, 4.311, 13.615], [13.193, 7.788, 2.614], [3.088, 0.406, 9.846], [9.401, 0.067, 13.898], [7.348, 11.095, 6.898], [12.266, 0.936, 3.421], [11.817, 13.297, 6.812], [13.117, 11.584, 10.488], [3.6, 9.961, 0.178], [7.664, 13.723, 6.196], [5.82, 8.962, 9.796], [11.69, 10.232, 15.369], [9.719, 2.189, 6.674], [2.892, 7.168, 3.148], [2.935, 12.714, 4.596], [3.263, 9.252, 6.61], [7.541, 2.782, 2.988], [1.06, 13.274, 0.721], [0.981, 6.083, 13.062], [1.648, 2.769, 10.05], [3.856, 12.248, 9.085], [10.626, 13.285, 12.856], [10.985, 2.369, 1.405], [7.626, 10.46, 13.56], [9.965, 10.294, 3.725], [7.522, 8.821, 0.356], [6.739, 7.07, 4.409], [9.307, 6.801, 7.31], [9.397, 6.221, 1.745], [1.264, 0.829, 2.465], [9.979, 9.967, 8.948], [11.408, 6.489, 15.401], [10.787, 5.152, 3.933], [1.757, 1.364, 13.735], [1.991, 3.539, 5.166], [1.363, 8.833, 10.028], [8.327, 14.57, 2.323], [3.571, 0.233, 7.158], [11.681, 8.024, 12.124], [4.032, 9.071, 13.105], [0.517, 12.748, 8.241], [9.429, 13.993, 9.386], [15.091, 4.412, 1.456], [5.047, 1.326, 0.575], [4.951, 3.311, 4.004], [5.417, 5.742, 0.57], [15.31, 2.383, 8.073], [2.304, 4.467, 0.757], [13.465, 1.329, 13.621], [13.623, 11.734, 3.535], [14.911, 5.594, 10.863], [7.39, 12.827, 10.858], [13.583, 2.905, 4.794], [8.277, 3.3, 14.466], [4.515, 14.8, 3.636], [13.335, 0.67, 8.931], [11.803, 4.35, 9.562]]}}, "run_times": ["melt and quench on a learned NEP in LAMMPS, and an anneal on PET-MAD-S 1.6, 6 runs (100 atoms): 823 to 948 s each on 4 vCPUs (AMD EPYC).", "r²SCAN+rVV10 relaxation in VASP, 6 runs (100 atoms): 838 to 2,478 s each on 16 vCPUs (AMD EPYC, Intel Xeon).", "r²SCAN response to a field in VASP, with no result, 2 runs: 118 to 136 s each on 16 vCPUs (AMD EPYC).", "r²SCAN+rVV10 elastic constants in VASP, 6 runs (100 atoms): 855 to 1,557 s each on 16 vCPUs (AMD EPYC, Intel Xeon).", "HSE06 levels in VASP, 4 runs (100 atoms): 209 to 2,156 s each on 16 vCPUs (AMD EPYC).", "r²SCAN optical spectrum in VASP, 4 runs (100 atoms): 556 to 1,033 s each on 16 vCPUs (AMD EPYC, Intel Xeon).", "r²SCAN response to a field in VASP, 2 runs (100 atoms): 2,462 to 8,474 s each on 16 vCPUs (AMD EPYC).", "r²SCAN+rVV10 force constants in VASP (100 atoms): 828 s on 16 vCPUs (AMD EPYC)."]}